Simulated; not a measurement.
{"material": "amorphous Hf₄₇La₃₂Zr₂₁ oxide", "family": "amorphous high-κ oxides", "design": {"base": "Hf", "second": "La", "second_percent": 32, "third": "Zr", "third_percent": 21, "fourth": null, "fourth_percent": 0, "nitrogen": 0}, "nominal_atomic_percent": {"Hf": 16.55, "La": 11.27, "O": 64.79, "Zr": 7.39}, "method": "One cell of this glass, which learned potentials quenched from the melt and DFT then relaxed. One cell's values scatter about the glass's. Springs kept the hot anions from pairing. So fast a quench leaves more disorder than a real glass has, and the composition may really crystallise or unmix. VASP then calculated the cells in r²SCAN+rVV10 at one k-point, without spin. A cell counts as relaxed if no force is over 0.15 eV/Å. A learned potential proposes how the ions follow a strain or a field, and directions in which it slides are pinned. That can leave one cell's modulus a fifth too high. The moduli are Voigt's averages, an upper bound. Neighbours are counted within 1.32 times the cation's usual distance to its three nearest anions, and their means are over the cations. The mean bond length averages each kind of bond's median. The formation energy is from the elements' crystals and molecules, whose runs had their own cutoff and k-meshes, with no correction. The electrons' responses are plain r²SCAN's. The spectrum is of independent electrons on a finer mesh, with the empty bands raised by HSE06's shift. Tauc's line is fitted where α is 30,000 to 200,000 per cm, and no gap is given where it ends well below the cells' lowest transitions. The index is at 633 nm, from ε∞ in a finite field, with that spectrum's dispersion.", "check_against_measurements": {"summary": "Against measurements on dense films and bulk glasses of oxides and oxynitrides, this method's mean error, and its root-mean-square error in a change, were: density 1% low and 5% (45 cases); Young's modulus 18% low and 21% (29 cases); index 1% high and 3% (34 cases); dielectric constant κ 3% low and 37% (76 cases); Tauc gap 13% low and 23% (31 cases, and 1 with no value). Over amorphous materials of all sorts, they were 1% high and 2% for 50 bond lengths, and 1% high and 13% for 53 coordination numbers. No formation energy or thermal conductivity was compared.", "properties": {"density": {"bar": "met", "least_change_taken_as_resolved": "12%"}, "Young's modulus": {"bar": "missed, with an error in a change of 21% (23% among films), against a bar of 11% and 64% for predicting no change", "least_change_taken_as_resolved": "26%"}, "refractive index": {"bar": "missed, with an error in a change of 4.1% among films, against a bar of 3.5% and 19% for predicting no change", "least_change_taken_as_resolved": "7%"}, "dielectric constant κ": {"bar": "missed, with an error in a change of 37% (45% among films), against a bar of 15% and 90% for predicting no change", "least_change_taken_as_resolved": "57%"}, "Tauc gap": {"bar": "missed, with an error in a change of 23%, against a bar of 9% and 39% for predicting no change", "least_change_taken_as_resolved": "26%"}, "mean bond length": {"bar": "missed, with an error in a change of 2.7% among films, against a bar of 2% and 22% for predicting no change", "least_change_taken_as_resolved": "4%"}, "mean coordination number": {"bar": "missed, with an error in a change of 13% (15% among films), against a bar of 10% and 69% for predicting no change", "least_change_taken_as_resolved": "17%"}}}, "known_limit": "In the comparison with measurements, five of nine films with much La or Zr had a calculated κ of 1.6 to 1.8 times the measured one, though two of LaLuO₃ had a third too little. So a rise in κ that comes from adding either may not be real.", "atoms_in_the_cell": {"Hf": 17, "La": 12, "O": 66, "Zr": 7}, "density_g_per_cm3": 7.394, "youngs_modulus_gpa": 106.531, "mean_coordination": 6.5, "mean_bond_length_angstrom": 2.252, "formation_energy_ev_per_atom": -3.738, "static_dielectric_constant": 21.733, "refractive_index": 2.075, "tauc_gap_ev": 5.365, "bulk_modulus_gpa": 101.1, "shear_modulus_gpa": 40.219, "electronic_dielectric_constant": 4.176, "hse06_gap_between_levels_at_gamma_ev": 4.873, "failures": [], "structure_from_the_learned_potential": {"cubic_cell_side_angstrom": 11.3, "positions_angstrom": {"Hf": [[6.738, 7.88, 7.601], [11.213, 0.863, 10.43], [6.91, 6.079, 5.133], [5.42, 4.072, 11.291], [3.851, 5.605, 6.066], [7.875, 3.186, 3.64], [3.842, 1.199, 10.165], [9.417, 2.027, 8.111], [0.233, 10.293, 7.624], [0.516, 8.771, 2.467], [0.99, 6.56, 7.846], [10.26, 0.121, 4.022], [2.371, 10.028, 10.924], [6.288, 6.438, 2.031], [1.217, 5.749, 4.162], [10.95, 4.802, 10.007], [3.337, 4.473, 8.922]], "La": [[3.655, 9.239, 7.433], [3.775, 8.414, 3.402], [6.653, 10.397, 5.126], [6.242, 2.999, 7.379], [0.266, 2.917, 2.323], [1.464, 2.585, 6.954], [9.695, 5.962, 2.032], [4.005, 3.448, 3.415], [7.113, 10.909, 9.466], [9.951, 8.215, 10.19], [2.096, 6.407, 0.606], [9.907, 8.194, 5.598]], "O": [[10.89, 7.434, 3.698], [10.9, 4.648, 3.585], [8.902, 9.951, 11.298], [7.188, 0.658, 0.981], [3.185, 8.25, 10.476], [3.707, 0.998, 3.306], [5.562, 4.493, 9.164], [3.57, 4.874, 10.853], [10.813, 10.454, 2.419], [3.972, 3.76, 7.13], [2.161, 9.301, 1.432], [5.839, 7.236, 3.781], [11.178, 0.897, 8.263], [4.569, 7.366, 1.378], [7.816, 3.851, 5.569], [0.699, 6.686, 9.861], [1.311, 8.558, 7.457], [10.51, 3.116, 6.734], [9.916, 9.195, 7.971], [4.064, 11.058, 0.439], [7.349, 3.562, 10.884], [10.706, 2.831, 9.831], [7.714, 7.545, 9.349], [1.904, 7.074, 2.75], [10.637, 10.542, 5.779], [6.284, 9.878, 7.447], [4.652, 2.284, 0.537], [4.214, 10.126, 5.234], [5.896, 10.22, 2.731], [0.83, 1.207, 4.147], [7.878, 7.733, 1.73], [8.954, 6.152, 5.157], [5.595, 1.377, 9.217], [9.277, 1.81, 3.952], [1.98, 0.067, 6.633], [5.33, 4.695, 4.987], [9.237, 5.663, 10.753], [3.386, 10.756, 9.207], [5.339, 6.983, 6.364], [7.558, 8.261, 5.728], [5.285, 4.657, 1.881], [5.103, 7.92, 8.766], [8.499, 10.261, 3.648], [0.474, 10.155, 9.91], [6.316, 6.096, 11.15], [2.822, 2.522, 9.091], [8.938, 3.434, 1.874], [8.913, 1.059, 9.893], [3.03, 6.251, 7.87], [7.854, 1.161, 7.292], [8.43, 3.782, 8.363], [1.69, 9.605, 4.073], [11.033, 7.691, 0.962], [7.521, 5.254, 3.214], [2.125, 4.432, 2.622], [1.772, 0.868, 11.049], [10.169, 5.928, 8.267], [2.767, 6.948, 5.121], [1.257, 4.523, 8.509], [0.149, 6.023, 6.072], [2.333, 4.316, 5.237], [6.292, 9.445, 11.263], [6.259, 2.121, 3.228], [0.248, 4.74, 0.587], [10.373, 1.403, 0.845], [7.473, 5.869, 7.325]], "Zr": [[8.481, 2.083, 0.412], [7.635, 5.445, 9.513], [2.431, 11.272, 4.651], [7.777, 9.768, 1.592], [9.48, 4.9, 6.613], [5.202, 0.611, 1.896], [5.21, 7.91, 10.752]]}}, "structure_relaxed_by_dft": {"cubic_cell_side_angstrom": 11.283, "positions_angstrom": {"Hf": [[6.722, 7.852, 7.578], [11.187, 0.845, 10.392], [6.897, 6.046, 5.129], [5.401, 4.072, 11.27], [3.835, 5.575, 6.057], [7.867, 3.183, 3.619], [3.816, 1.212, 10.164], [9.382, 2.011, 8.059], [0.256, 10.261, 7.621], [0.531, 8.77, 2.461], [0.973, 6.553, 7.839], [10.27, 0.143, 4.042], [2.377, 10.011, 10.904], [6.277, 6.429, 2.033], [1.211, 5.754, 4.155], [10.944, 4.781, 9.997], [3.326, 4.448, 8.903]], "La": [[3.654, 9.226, 7.418], [3.787, 8.418, 3.398], [6.665, 10.449, 5.151], [6.23, 3.03, 7.318], [0.259, 2.912, 2.34], [1.462, 2.569, 6.91], [9.68, 5.957, 2.038], [3.985, 3.442, 3.399], [7.038, 10.91, 9.457], [9.92, 8.181, 10.173], [2.095, 6.41, 0.606], [9.84, 8.225, 5.555]], "O": [[10.898, 7.428, 3.697], [10.865, 4.641, 3.611], [8.912, 9.951, 0.013], [7.183, 0.668, 0.988], [3.178, 8.229, 10.45], [3.699, 1.012, 3.316], [5.536, 4.507, 9.135], [3.551, 4.862, 10.839], [10.842, 10.484, 2.435], [3.932, 3.709, 7.111], [2.181, 9.283, 1.432], [5.783, 7.178, 3.79], [11.143, 0.883, 8.24], [4.557, 7.356, 1.376], [7.834, 3.86, 5.537], [0.689, 6.674, 9.855], [1.347, 8.539, 7.454], [10.49, 3.103, 6.7], [9.939, 9.11, 7.926], [4.061, 11.044, 0.444], [7.325, 3.563, 10.842], [10.653, 2.817, 9.795], [7.689, 7.516, 9.331], [1.899, 7.085, 2.746], [10.645, 10.545, 5.791], [6.294, 9.868, 7.439], [4.634, 2.287, 0.553], [4.23, 10.139, 5.233], [5.903, 10.206, 2.744], [0.846, 1.25, 4.208], [7.872, 7.726, 1.756], [8.942, 6.16, 5.123], [5.565, 1.418, 9.2], [9.289, 1.826, 3.918], [1.997, 0.058, 6.652], [5.334, 4.624, 5.025], [9.223, 5.64, 10.742], [3.417, 10.731, 9.209], [5.324, 6.94, 6.377], [7.506, 8.244, 5.699], [5.297, 4.633, 1.888], [5.101, 7.942, 8.752], [8.532, 10.226, 3.693], [0.48, 10.127, 9.881], [6.309, 6.081, 11.145], [2.78, 2.515, 9.09], [8.918, 3.446, 1.852], [8.87, 1.048, 9.842], [3.011, 6.219, 7.847], [7.809, 1.168, 7.196], [8.401, 3.756, 8.333], [1.693, 9.599, 4.08], [11.014, 7.694, 0.965], [7.511, 5.243, 3.199], [2.11, 4.453, 2.637], [1.765, 0.864, 11.019], [10.149, 5.902, 8.264], [2.779, 6.927, 5.095], [1.242, 4.514, 8.493], [0.14, 6.017, 6.065], [2.314, 4.301, 5.235], [6.297, 9.42, 11.262], [6.25, 2.088, 3.286], [0.249, 4.713, 0.594], [10.363, 1.422, 0.82], [7.472, 5.848, 7.292]], "Zr": [[8.476, 2.092, 0.383], [7.633, 5.414, 9.497], [2.44, 11.261, 4.663], [7.783, 9.761, 1.607], [9.488, 4.903, 6.576], [5.205, 0.618, 1.903], [5.203, 7.89, 10.738]]}}, "run_times": ["melt and quench on the learned potential PET-MAD-S 1.6 (with VASP's single points, to correct its pressure), 6 runs (97 to 102 atoms): 8,761 to 9,878 s each on 4 vCPUs (AMD EPYC).", "r²SCAN+rVV10 relaxation in VASP, 6 runs (97 to 102 atoms): 605 to 1,411 s each on 16 vCPUs (AMD EPYC, Intel Xeon).", "r²SCAN response to a field in VASP, 4 runs (97 to 102 atoms): 1,851 to 4,031 s each on 16 vCPUs (AMD EPYC, Intel Xeon).", "r²SCAN+rVV10 force constants in VASP, 4 runs (97 to 102 atoms): 810 to 1,510 s each on 16 vCPUs (AMD EPYC, Intel Xeon).", "r²SCAN+rVV10 elastic constants in VASP, 6 runs (97 to 102 atoms): 799 to 3,942 s each on 16 vCPUs (AMD EPYC, Intel Xeon).", "HSE06 levels in VASP, 4 runs (97 to 102 atoms): 253 to 614 s each on 16 vCPUs (AMD EPYC, Intel Xeon).", "r²SCAN optical spectrum in VASP, 4 runs (97 to 102 atoms): 881 to 1,941 s each on 16 vCPUs (AMD EPYC, Intel Xeon)."]}